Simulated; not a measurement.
{"formula": "Hf4CP2N", "space_group": "P-3m1", "property": "relaxed structure and formation energy", "method": {"name": "r²SCAN", "program": "dft", "known_error": "On compounds other than oxides and halides in our tests, it missed measured formation enthalpies by 0.06 eV per atom and volumes by 1.6% on average. Its competing phases and elements may have used any of our builds. Put on one zero, their energies agreed within 0.13 meV per atom in nine of ten, but about one magnetic run in fifty ended in another state."}, "notes": ["A learned potential took the relaxation's first steps, and DFT finished it. No distortion of lower symmetry was looked for, except any that an order of spins or orbitals brings, so the crystal may be unstable against one.", "The values with spin–orbit coupling rest on a further run, with no atom moved. All the others leave it out.", "The hull is built from a list of measured and predicted phases of these elements, in the same method. Most of those were relaxed by a learned potential and then loosely by DFT, which in a few left the potential's cell as it was.", "In our tests the cohesive energies of 22 transition metals missed by 0.4 eV per atom on average, and a compound carries its elements' errors in proportion.", "The states at the Fermi level are averaged over about 0.1 eV.", "A label such as Hf1 counts that element's sites, in the structure's order.", "Our list of phases has no other structure of this formula, so none was compared."], "values": {"formation_energy_eV_per_atom": -1.405, "energy_above_hull_meV_per_atom": 97, "cohesive_energy_eV_per_atom": 6.98, "band_gap_eV": 0.0, "states_at_fermi_level_per_eV_per_atom": 0.33, "unenhanced_sommerfeld_coefficient_mJ_per_K2_per_mol_of_atoms": 0.77, "density_g_per_cm3": 11.2, "volume_Å3_per_atom": 14.86, "magnetic_order": "none", "formation_energy_with_spin_orbit_eV_per_atom": -1.403, "band_gap_with_spin_orbit_eV": 0.0, "states_at_fermi_level_with_spin_orbit_per_eV_per_atom": 0.33, "dimensions_of_bonding": 3, "is_polar": false, "nearest_neighbours_Å": {"Hf–N": 2.31, "Hf–C": 2.32, "Hf–P": 2.61}, "neighbours": {"Hf1": "3 C at 2.32 Å, 3 P at 2.64 Å and 10 Hf (3 at 3.17, 6 at 3.40 and 1 at 3.49 Å) [HfC₃P₃ octahedron, angles 80 to 94°]", "Hf2": "3 N at 2.31 Å, 3 P at 2.61 Å and 10 Hf (3 at 3.12, 6 at 3.40 and 1 at 3.49 Å) [HfN₃P₃ octahedron, angles 81 to 95°]", "C": "6 Hf at 2.32 Å", "P": "6 Hf (3 at 2.61 and 3 at 2.64 Å)", "N": "6 Hf at 2.31 Å"}, "lowest_mixture_of_other_formulas": [{"formula": "HfP", "space_group": "P6_3/mmc", "share_of_atoms": 0.5, "formation_energy_eV_per_atom": -1.437, "structure_is_from": "the Materials Project"}, {"formula": "Hf2CN", "space_group": "I4_1/amd", "share_of_atoms": 0.5, "formation_energy_eV_per_atom": -1.568, "structure_is_from": "our own calculations"}], "energy_above_that_mixture_meV_per_atom": 97}, "structure": {"cell": {"a": 3.397, "c": 11.897}, "sites": [["Hf", "2d", "1/3", "2/3", 0.1046], ["Hf", "2d", "1/3", "2/3", 0.3979], ["C", "1a", 0, 0, 0], ["P", "2d", "1/3", "2/3", 0.7465], ["N", "1b", 0, 0, 0.5]], "relaxed_in": "r²SCAN", "before_relaxation": {"source": "a calculated one from the Open Quantum Materials Database", "space_group": "P-3m1", "cell": {"a": 3.391, "c": 11.966}, "sites": [["Hf", "2d", "1/3", "2/3", 0.104], ["Hf", "2d", "1/3", "2/3", 0.3979], ["C", "1a", 0, 0, 0], ["P", "2d", "1/3", "2/3", 0.7471], ["N", "1b", 0, 0, 0.5]]}}, "notes_on_the_results": {"notes": ["Through its 3 C and 3 P, Hf1 shares a face with 1 Hf, edges with 9 Hf, and corners with 9 Hf (Hf–C/P–Hf 136 to 180°). Through its 3 P and 3 N, Hf2 shares a face with 1 Hf, edges with 9 Hf, and corners with 9 Hf (Hf–N/P–Hf 136 to 180°).", "The formation energy is relative to hcp Hf, graphite, black P (measured enthalpies usually start from red P or else from white P, which lies higher) and N₂ molecules.", "No lower state came from starting with parallel spins."]}, "run_times": {"relaxation_and_ground_state": ["The learned potential PET-MAD, first guess at the structure, which DFT may not use (8 atoms): 10 s on 4 vCPUs (Intel Xeon).", "r²SCAN single point, 5 runs (8 atoms): from 6 s (324 k-points, spin-polarised, light settings) to 21 s (972 k-points) on 4 vCPUs, summing to 64 s.", "r²SCAN relaxation (8 atoms, 363 k-points, 6 steps): 30 s on 4 vCPUs (Intel Xeon).", "r²SCAN relaxation (8 atoms, 972 k-points, 5 steps): 12 s on 16 vCPUs (AMD EPYC).", "r²SCAN single point with band energies (8 atoms, 576 k-points, bands at 246 k-points): 8 s on 16 vCPUs (AMD EPYC).", "r²SCAN single point with density of states (8 atoms, 225 k-points, 1,800-point k-mesh for the density of states): 33 s on 4 vCPUs (Intel Xeon).", "r²SCAN+SOC single point with density of states (8 atoms, 225 k-points, 1,800-point k-mesh for the density of states): 21 s on 16 vCPUs (AMD EPYC).", "Together these used 20 vCPU-minutes."]}}